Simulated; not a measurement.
{"formula": "SmCH", "space_group": "C2/m", "property": "Bader charges", "method": {"name": "r²SCAN, with Bader's analysis of the density", "program": "our DFT code", "known_error": "In our tests on ten compounds of lanthanides with 4f in the core, our DFT code's charge on the lanthanide was 0.03 to 0.08 e higher than VASP's, and no other element's differed by more."}, "notes": ["A Bader charge is not an oxidation state: in a salt it's usually smaller, and in an alloy it also counts how the atoms share the space.", "Our own script averages the atoms' charges, and gives any maximum of the density on a bond between two like atoms of a non-metal or metalloid to those atoms.", "Electrons between the atoms, as in an electride, count as an atom's unless the density has a maximum there.", "The remaining notes are on the crystal's structure and ground state.", "Sm is calculated as trivalent, with its 4f electrons held in the core, so their moment and levels are left out. Its PAW file is pslibrary's, regenerated with an added f projector that was set by agreement with VASP."], "structure": {"cell": {"a": 7.001, "b": 3.813, "c": 6.383, "beta": 95.9}, "sites": [["Sm", "4i", 0.15, 0, 0.2491], ["C", "4i", 0.4295, 0, 0.0591], ["H", "4i", 0.1874, 0, 0.6103]], "relaxed_in": "r²SCAN", "starting_structure": "a calculated one from the Alexandria database"}, "values": {"mean_charges_e": {"Sm": 1.76, "C": -1.02, "H": -0.74}, "mean_basin_volumes_Å3": {"Sm": 18.2, "C": 14.1, "H": 10.0}}, "ground_state": {"method": "r²SCAN", "program": "our DFT code", "energy_above_hull_meV_per_atom": 0, "magnetic_order_without_4f_moments": "none"}, "run_times": {"this_property": ["Our DFT code, r²SCAN single point with Bader charges (6 atoms, 1,176 k-points): 26 s on 4 vCPUs (Intel Xeon)."]}}